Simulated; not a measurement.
{"formula": "Mg3BN3", "space_group": "P6_3/mmc", "property": "electronic permittivity and Born charges", "method": {"name": "HSE06 perturbation theory, with the ions held, on the structure from r²SCAN", "program": "dft", "known_error": "In our tests of HSE06 on 19 crystals without moments, the electronic permittivity was typically 2% from the measured one, and at worst 35% too low."}, "notes": ["The indices and the reflectance, at normal incidence, hold well below the gap and above the vibrations, and the polarisability is by Clausius and Mossotti's relation. A single permittivity is a mean over directions, and the single index and the reflectance follow from the mean electronic permittivity. The principal indices are listed lowest first, and the birefringence is their spread.", "Tensors have x along a and y in the plane of a and b, and a Born tensor is that of the atom at its site's listed position, with a row for each direction of the field. An element's sites are numbered in the structure's order.", "The structure's stability wasn't tested in HSE06.", "The remaining notes are on the crystal's structure and ground state.", "The gap in r²SCAN is typically 20 to 30% too narrow, by our tests."], "caution": "The crystal's structure or ground state is in some doubt; see the notes after the results.", "values": {"electronic_permittivity": 3.71, "refractive_index": 1.93, "principal_refractive_indices": [1.852, 1.852, 2.065], "birefringence": 0.213, "reflectance_below_the_gap": 0.1, "electronic_polarisability_Å3_per_formula_unit": 9.81, "electronic_permittivity_tensor": [[3.43, 0, 0], [0, 3.43, 0], [0, 0, 4.27]], "born_charges_e": [{"site": "Mg1", "mean": 1.77, "tensor": [[1.7, 0, 0], [0, 1.7, 0], [0, 0, 1.91]]}, {"site": "Mg2", "mean": 1.87, "tensor": [[1.8, 0, 0], [0, 1.8, 0], [0, 0, 2.01]]}, {"site": "B", "mean": 1.09, "tensor": [[0.12, 0, 0], [0, 0.12, 0], [0, 0, 3.04]]}, {"site": "N1", "mean": -2.37, "tensor": [[-2.3, 0, 0], [0, -2.3, 0], [0, 0, -2.51]]}, {"site": "N2", "mean": -2.12, "tensor": [[-1.56, 0, 0], [0, -1.56, 0], [0, 0, -3.23]]}]}, "structure": {"cell": {"a": 3.535, "c": 16.005}, "sites": [["Mg", "2b", 0, 0, 0.25], ["Mg", "4f", "1/3", "2/3", 0.1227], ["B", "2a", 0, 0, 0], ["N", "2c", "1/3", "2/3", 0.25], ["N", "4e", 0, 0, 0.0837]], "relaxed_in": "r²SCAN", "starting_structure": "a measured one from the Crystallography Open Database"}, "ground_state": {"method": "r²SCAN", "program": "dft", "energy_above_hull_meV_per_atom": 16, "magnetic_order": "none"}, "notes_on_the_results": {"notes": ["The remaining notes are on the crystal's structure and ground state.", "Only estimates put some other structures of this formula higher, so one may still be lower. They rest partly on a stored DFT result in the DFT code's r²SCAN+rVV10, shifted by a fit to the scale of the DFT code's r²SCAN, and partly on a structure that a learned potential relaxed, and DFT didn't."]}, "run_times": {"this_property": ["HSE06 single point (14 atoms, 50 k-points): 25 s on 16 vCPUs (Intel Xeon).", "HSE06 DFPT permittivity and Born charges with their ground state (14 atoms, 50 k-points, 72-point k-mesh for the field's response in a reduced basis, 16-point k-mesh for the exact exchange in that response): 9.2 min on 16 vCPUs (AMD EPYC).", "Together these used 2.6 vCPU-hours."]}}